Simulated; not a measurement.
{"formula": "Hf6Zr2Fe", "space_group": "P-62m", "property": "magnetic ground state among collinear orders", "method": {"name": "r²SCAN", "program": "dft", "known_error": "On metals of V to Ni other than oxides and halides in our tests, it told rightly whether a magnet has a net moment or is an antiferromagnet in 82 of 96, made strong magnets' net moments 14% too large on average, and gave moments to 13 of 22 that have no magnetic order. Its competing phases and elements may have used any of our builds. Put on one zero, their energies agreed within 0.13 meV per atom in nine of ten, but about one magnetic run in fifty ended in another state."}, "notes": ["The moments are spins alone, and a site's is that within a sphere whose radius is about 0.4 of its atom's shortest bond.", "A label such as Hf1 counts that element's sites, in the structure's order.", "The values with spin–orbit coupling rest on a further run, with no atom moved and the spins started along c. All the others leave it out.", "r²SCAN puts the magnetic metals Cr, Fe and Co too low in energy beside many of their compounds, so one that has been made can seem unstable, most of all where that element is among its competing phases.", "Plain r²SCAN's moments in the antiferromagnetic metals that we tested were about right where the measured ones are large, but 1 to 2 μB too high where those are about 2 μB or less. Plain r²SCAN also gives moments, small or large, to many metals that have no magnetic order."], "caution": "Some of these results are doubtful; see the notes after them.", "structure": {"cell": {"a": 8.245, "c": 3.254}, "sites": [["Hf", "3f", 0.2452, 0, 0], ["Hf", "3g", 0.62, 0, 0.5], ["Zr", "2c", "1/3", "2/3", 0], ["Fe", "1b", 0, 0, 0.5]], "relaxed_in": "r²SCAN", "starting_structure": "a calculated one from the Alexandria database"}, "values": {"magnetic_order": "antiferromagnetic", "kind_of_order_is_decided_in_this_method": true, "net_moment_μB_per_formula_unit": 0.0, "site_moments_μB": {"Hf1": [0.1, -0.1], "Fe": [1.13, -1.13]}, "with_spin_orbit": {"sizes_of_spin_moments_μB": {"Fe": 1.13}}, "without_it_on_the_same_k_points": {"sizes_of_spin_moments_μB": {"Fe": 1.14}}, "list_of_orders": [{"order": "the ground state's order (spins opposed in none of the Fe–Fe pairs at 3.25 Å and 2/3 at 8.25 Å)", "energy_meV_per_magnetic_atom": -8.5}, {"order": "parallel spins", "energy_meV_per_magnetic_atom": 0}, {"order": "spins opposed in half of the Fe–Fe pairs at 3.25 Å and none at 8.25 Å (0.9 μB on Fe)", "energy_meV_per_magnetic_atom": 47}, {"order": "spins opposed in half of the Fe–Fe pairs at 3.25 Å and 2/3 at 8.25 Å (0.9 μB on Fe)", "energy_meV_per_magnetic_atom": 49}]}, "ground_state": {"method": "r²SCAN", "program": "dft", "energy_above_hull_meV_per_atom": 102}, "notes_on_the_results": {"notes": ["By their coarse meshes of k-points, the list's energies can be several meV off.", "Spins are parallel out to 6.51 Å, and opposed in 2/3 of the Fe–Fe pairs at 8.24 Å and in 2/3 at 8.86 Å. The spins form alternating (100) layers, 7.1 Å apart.", "This is the lowest state found from 11 collinear starts. The list's distances and energies, per Fe, are from rougher runs with fewer k-points, on the structure relaxed from parallel spins. With the two compared states relaxed and with the full k-points, this state lies 9.8 meV per Fe below parallel spins. The list leaves out the state without moments, which lies at +58."]}}